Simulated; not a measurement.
{"material": "amorphous SiO₂/largely crystalline HfO₂ with an oxide layer of 75% Th and 25% Mg", "family": "dipole layers between amorphous silica and largely crystalline hafnia", "design": {"dopant": "Th", "codopant": "Mg", "share": 25}, "added_cations_1e14_per_cm2": {"Mg": 1.81, "Th": 5.44}, "method": "Learned potentials made this structure. NEP89 quenched the two films, and PET-MAD relaxed them, and then, with every mass set to 25 u, melted the middle of the stack at 5000 K, held it at 3200 K for 4.5 ps, cooled it to 1400 K in 9 ps and then to 100 K, and relaxed it. r²SCAN at 500 eV (PAW, Γ point, dipole correction) then relaxed it for up to 12 steps, towards 0.12 eV/Å. Atoms tagged 0 stayed where the potentials put them, and those tagged 2 moved as one body. The undoped stacks' and crystalline oxides' values were calculated beforehand in the DFT code, with the same PAW files. A threshold shift is the vacuum step of a blank, which is the same stack with a layer of HfO₂, less this stack's.", "check_against_measurements": "This method missed its check: for six elements, differences between mean shifts were 0.32 V off, where 0.25 was allowed and predicting no change gives 0.44. That supports a large change's direction, and not its size. The other quantities are unchecked. No measured shift was compared for Th.", "limits": "There is no silicon channel, gate metal or fixed charge, and the layer was put at the interface by hand. The potentials have no explicit long-range electrostatics. PET-MAD's energies favour large dipoles more than r²SCAN's do, so it probably exaggerates differences between layers. The slab's free faces can set its gap. The melt's height is fixed by an assumed volume for each oxide, which the added thickness mostly repeats.", "note": "This is one small glass. Its step scatters from glass to glass by 0.6 to 1.2 V, depending on the layer, so only the mean of many is a prediction. A state's shares are as the DFT code divides it among the atoms, and another division would give other shares.", "zero_of_the_shifts": "The blank only adds HfO₂ to HfO₂, which should shift nothing, yet its vacuum step lies 0.26 ± 0.05 V from that of the stack with no layer, for an unknown cause. So the zero of these shifts is unsure by about that much, and those from the blank were mostly more negative than the measured ones.", "threshold_shift_of_all_cells_V": {"mean": -0.426, "standard_error": 0.066, "cells": 126, "mean_from_the_stack_with_no_layer": -0.151}, "r2SCAN": {"vacuum_step_hafnia_less_silica_eV": -1.435, "slab_gap_eV": 4.337, "highest_filled_state_shares": {"Si": 0.0, "O": 0.95, "Hf": 0.04, "Th": 0.0, "Mg": 0.0}, "lowest_empty_state_shares": {"Si": 0.01, "O": 0.42, "Hf": 0.3, "Th": 0.27, "Mg": 0.01}, "threshold_shift_V": 0.017, "largest_force_left_eV_per_angstrom": 0.624, "dopants": {"Mg": {"effective_coordination_number": 4.43, "oxygen_bond_angstrom": 2.024, "share_of_its_oxygens_on_Si": 0.44, "share_of_its_oxygens_on_Hf": 0.44}, "Th": {"effective_coordination_number": 5.42, "oxygen_bond_angstrom": 2.329, "share_of_its_oxygens_on_Si": 0.54, "share_of_its_oxygens_on_Hf": 0.46}}, "Si_O_Si_bridges": 40, "oxygens_on_one_Si": 16, "O_O_bonds": 0}, "structure_from_the_learned_potentials": {"cell_angstrom": [10.5, 10.5, 29.0], "elements": "Si O O Si Si Si Si O O Si Si O Si O O O O O O Si O O Si O O O O Si O Si O Si O O O O O O Si O O O Si O Si O Si Si O Si O Si Si O O Si O O O O O O O Si O Si O O O O O O O O O Hf Hf Hf O O O Hf O Hf O Hf O Hf Hf Hf O O O Hf O O Hf Hf O O Hf Hf O O O Hf O O Hf O O Hf O O O O O Hf Hf O O Hf O O Hf O O Hf Hf O O O O O O O O O O O Hf O O O Th O O Th O O O O O Th O Mg O O O Mg Th Th O O O Th", "tags": "0001100000110101011101100110010111110111010011111000110111100100101010101212122222122221221121121121212111221112112121221122122221112112112111221111111111111111111111", "positions_angstrom": [[0.76, 0.581, 5.751], [4.452, 4.374, 7.917], [8.65, 3.185, 6.64], [0.174, 1.968, 11.713], [9.591, 4.728, 10.442], [4.683, 7.5, 6.451], [5.706, 1.906, 5.844], [0.191, 9.733, 6.458], [2.17, 0.05, 5.099], [8.631, 1.666, 6.051], [6.588, 8.87, 9.92], [3.895, 7.946, 10.484], [9.533, 9.768, 7.601], [8.166, 4.385, 13.661], [4.379, 6.017, 5.838], [4.169, 1.568, 12.184], [1.183, 1.844, 6.677], [9.934, 0.664, 11.153], [8.102, 7.052, 13.481], [3.446, 1.067, 13.548], [5.341, 3.475, 5.579], [5.686, 9.961, 9.049], [4.965, 5.244, 13.965], [3.704, 10.429, 7.354], [3.813, 7.754, 7.807], [6.128, 8.558, 11.45], [6.035, 5.58, 12.738], [9.352, 4.511, 7.244], [2.787, 3.875, 5.941], [9.427, 0.566, 13.898], [4.206, 8.718, 5.46], [7.681, 5.653, 12.735], [10.306, 9.938, 8.982], [3.533, 5.351, 13.163], [2.886, 10.043, 13.321], [4.321, 0.885, 14.963], [7.197, 1.58, 5.301], [9.079, 1.084, 15.52], [3.286, 4.275, 9.055], [4.92, 6.525, 14.928], [8.646, 0.603, 7.294], [3.66, 3.585, 10.469], [1.56, 3.396, 6.888], [2.054, 3.38, 8.433], [3.095, 7.384, 9.223], [10.108, 3.379, 11.178], [0.791, 7.391, 10.854], [3.321, 2.056, 10.882], [1.543, 7.851, 9.479], [7.62, 7.162, 7.6], [9.89, 1.242, 5.058], [4.726, 0.668, 8.384], [7.952, 0.29, 16.406], [7.988, 9.691, 10.18], [8.622, 8.436, 7.596], [9.568, 9.801, 10.401], [6.968, 7.426, 9.126], [3.821, 1.231, 9.587], [5.33, 3.826, 14.748], [9.582, 4.357, 8.84], [0.354, 4.46, 6.609], [10.098, 8.462, 11.138], [4.675, 0.869, 5.124], [4.265, 4.461, 6.293], [7.449, 9.31, 15.998], [3.661, 10.243, 5.729], [2.909, 5.781, 9.364], [8.454, 5.859, 7.015], [0.191, 5.88, 10.711], [5.608, 1.663, 7.461], [6.598, 1.254, 16.249], [6.298, 7.531, 6.712], [2.474, 5.088, 20.061], [6.663, 1.555, 23.94], [7.69, 5.09, 19.926], [5.224, 1.554, 22.414], [6.327, 1.624, 18.587], [10.48, 5.05, 22.41], [6.337, 10.303, 22.127], [9.107, 5.048, 23.878], [3.811, 6.81, 21.934], [10.475, 1.554, 22.411], [3.677, 8.872, 16.367], [5.222, 8.556, 22.419], [3.809, 10.307, 21.931], [7.81, 10.303, 23.512], [9.069, 3.294, 21.926], [3.665, 6.817, 19.67], [7.813, 6.802, 23.512], [7.813, 3.299, 23.51], [5.079, 0.052, 18.081], [7.181, 5.235, 16.345], [3.851, 8.559, 23.892], [0.955, 5.033, 18.701], [10.262, 4.94, 20.304], [9.063, 6.804, 21.927], [3.945, 10.209, 19.772], [8.96, 10.362, 19.841], [1.411, 8.554, 23.939], [10.222, 3.33, 18.244], [2.56, 6.804, 23.516], [8.838, 3.341, 19.8], [6.346, 3.302, 22.118], [10.246, 1.668, 20.272], [2.248, 3.437, 18.206], [3.664, 3.345, 19.792], [1.096, 3.302, 22.119], [6.668, 5.05, 23.939], [0.994, 1.66, 18.536], [7.772, 8.806, 19.93], [4.91, 3.184, 18.106], [2.562, 3.302, 23.513], [10.114, 5.659, 15.375], [0.14, 10.306, 18.541], [1.089, 6.804, 22.126], [4.878, 8.467, 20.297], [1.087, 10.305, 22.125], [8.579, 7.001, 19.854], [2.558, 10.305, 23.516], [9.103, 8.554, 23.882], [7.396, 6.91, 18.153], [5.285, 9.838, 15.847], [3.853, 1.554, 23.888], [3.818, 3.3, 21.93], [6.342, 5.198, 18.362], [6.338, 6.805, 22.128], [1.416, 5.051, 23.939], [10.474, 8.555, 22.412], [5.229, 5.051, 22.415], [2.55, 8.813, 19.367], [7.7, 1.595, 20.087], [10.244, 8.429, 20.255], [9.059, 10.305, 21.925], [5.013, 5.017, 20.177], [5.044, 1.61, 20.246], [6.663, 8.553, 23.942], [2.598, 1.396, 19.698], [2.522, 4.868, 15.765], [1.41, 1.557, 23.94], [8.129, 0.415, 17.989], [0.769, 8.322, 18.5], [5.511, 9.058, 14.054], [3.856, 5.053, 23.884], [9.103, 1.549, 23.885], [1.381, 5.611, 13.979], [10.218, 1.891, 13.296], [2.208, 7.456, 14.749], [4.048, 7.925, 12.673], [2.062, 6.707, 18.12], [10.458, 9.855, 14.066], [7.469, 3.297, 18.058], [1.753, 1.871, 11.303], [2.456, 2.223, 14.113], [7.583, 3.381, 15.436], [0.083, 8.493, 16.588], [7.249, 8.905, 13.039], [1.725, 7.268, 12.17], [4.65, 6.319, 17.998], [8.024, 0.147, 13.324], [3.528, 6.78, 16.335], [1.681, 9.645, 15.369], [8.662, 7.067, 16.144], [8.253, 5.288, 11.216], [9.973, 6.631, 18.336], [1.844, 1.152, 16.752], [3.347, 2.884, 16.123]]}, "structure_after_r2SCAN": {"cell_angstrom": [10.5, 10.5, 29.0], "elements": "Si O O Si Si Si Si O O Si Si O Si O O O O O O Si O O Si O O O O Si O Si O Si O O O O O O Si O O O Si O Si O Si Si O Si O Si Si O O Si O O O O O O O Si O Si O O O O O O O O O Hf Hf Hf O O O Hf O Hf O Hf O Hf Hf Hf O O O Hf O O Hf Hf O O Hf Hf O O O Hf O O Hf O O Hf O O O O O Hf Hf O O Hf O O Hf O O Hf Hf O O O O O O O O O O O Hf O O O Th O O Th O O O O O Th O Mg O O O Mg Th Th O O O Th", "tags": "0001100000110101011101100110010111110111010011111000110111100100101010101212122222122221221121121121212111221112112121221122122221112112112111221111111111111111111111", "positions_angstrom": [[0.76, 0.581, 5.751], [4.452, 4.374, 7.917], [8.65, 3.185, 6.64], [0.327, 2.227, 11.568], [9.742, 4.959, 10.328], [4.683, 7.5, 6.451], [5.706, 1.906, 5.844], [0.191, 9.733, 6.458], [2.17, 0.05, 5.099], [8.631, 1.666, 6.051], [6.705, 8.936, 9.871], [4.21, 7.474, 10.48], [9.533, 9.768, 7.601], [8.313, 4.286, 13.384], [4.379, 6.017, 5.838], [4.426, 1.721, 12.036], [1.183, 1.844, 6.677], [9.991, 1.034, 10.876], [8.36, 6.979, 13.365], [3.917, 0.988, 13.38], [5.341, 3.475, 5.579], [5.695, 9.979, 9.072], [5.251, 5.084, 13.855], [3.704, 10.429, 7.354], [3.813, 7.754, 7.807], [6.321, 8.618, 11.419], [6.202, 5.566, 12.58], [9.352, 4.511, 7.244], [2.787, 3.875, 5.941], [9.898, 0.57, 13.691], [4.206, 8.718, 5.46], [7.856, 5.624, 12.599], [10.375, 9.956, 8.938], [3.749, 4.96, 13.204], [3.468, 9.937, 13.129], [4.966, 0.922, 14.659], [7.197, 1.58, 5.301], [9.701, 0.949, 15.348], [3.244, 4.343, 9.004], [5.168, 6.437, 14.715], [8.646, 0.603, 7.294], [3.703, 3.736, 10.428], [1.56, 3.396, 6.888], [2.054, 3.38, 8.433], [3.211, 7.344, 9.261], [10.484, 3.764, 11.182], [0.874, 7.596, 10.865], [3.449, 2.192, 10.829], [1.871, 8.155, 9.7], [7.62, 7.162, 7.6], [9.89, 1.242, 5.058], [4.726, 0.668, 8.384], [8.494, 0.245, 16.194], [8.095, 9.794, 10.125], [8.622, 8.436, 7.596], [9.67, 10.028, 10.372], [7.015, 7.466, 9.128], [3.846, 1.322, 9.54], [5.697, 3.768, 14.689], [9.582, 4.357, 8.84], [0.354, 4.46, 6.609], [10.292, 8.781, 11.215], [4.675, 0.869, 5.124], [4.265, 4.461, 6.293], [7.944, 9.278, 15.807], [3.661, 10.243, 5.729], [2.681, 5.817, 9.159], [8.454, 5.859, 7.015], [0.108, 6.297, 10.282], [5.608, 1.663, 7.461], [7.217, 1.277, 16.039], [6.298, 7.531, 6.712], [3.151, 5.064, 19.728], [7.382, 1.503, 23.678], [8.366, 5.034, 19.706], [5.944, 1.502, 22.152], [6.978, 1.614, 18.329], [11.199, 4.997, 22.148], [7.056, 10.25, 21.865], [9.827, 4.996, 23.616], [4.53, 6.757, 21.672], [11.194, 1.501, 22.149], [4.143, 8.952, 16.156], [5.941, 8.503, 22.158], [4.528, 10.255, 21.67], [8.529, 10.25, 23.25], [9.788, 3.241, 21.664], [4.29, 6.822, 19.432], [8.532, 6.749, 23.25], [8.532, 3.246, 23.248], [5.713, 0.026, 17.836], [7.584, 5.263, 16.14], [4.57, 8.507, 23.63], [1.66, 4.962, 18.319], [10.981, 4.89, 19.994], [9.782, 6.751, 21.665], [4.594, 10.16, 19.525], [9.597, 10.336, 19.588], [2.13, 8.502, 23.677], [10.887, 3.236, 17.964], [3.279, 6.751, 23.254], [9.531, 3.321, 19.538], [7.065, 3.25, 21.857], [10.922, 1.603, 20.039], [2.911, 3.296, 18.045], [4.337, 3.296, 19.565], [1.815, 3.249, 21.857], [7.388, 4.998, 23.678], [1.671, 1.578, 18.368], [8.497, 8.735, 19.714], [5.547, 3.167, 17.863], [3.281, 3.249, 23.251], [10.188, 5.279, 15.238], [0.754, 10.249, 18.272], [1.808, 6.751, 21.864], [5.549, 8.431, 20.039], [1.806, 10.252, 21.864], [9.284, 6.912, 19.622], [3.277, 10.252, 23.254], [9.822, 8.501, 23.62], [7.996, 6.878, 17.987], [5.793, 9.89, 15.662], [4.572, 1.502, 23.626], [4.537, 3.248, 21.668], [6.934, 5.152, 18.169], [7.057, 6.752, 21.866], [2.135, 4.999, 23.677], [11.193, 8.502, 22.15], [5.948, 4.999, 22.153], [3.187, 8.775, 19.126], [8.378, 1.576, 19.83], [10.965, 8.333, 20.006], [9.778, 10.252, 21.663], [5.69, 4.962, 19.945], [5.734, 1.566, 19.992], [7.382, 8.5, 23.68], [3.263, 1.321, 19.545], [2.58, 4.742, 15.862], [2.13, 1.505, 23.678], [8.713, 0.35, 17.769], [1.374, 8.275, 18.231], [5.994, 8.902, 13.991], [4.576, 5.0, 23.622], [9.822, 1.496, 23.623], [1.703, 5.569, 13.932], [10.385, 2.064, 13.15], [2.641, 7.412, 14.615], [4.479, 7.82, 12.642], [2.69, 6.72, 17.852], [11.096, 10.028, 13.649], [8.134, 3.301, 17.833], [1.906, 1.985, 11.296], [2.766, 1.872, 14.108], [8.419, 3.484, 15.321], [0.544, 8.449, 16.309], [7.648, 8.851, 12.885], [1.685, 7.098, 12.164], [5.263, 6.325, 17.778], [8.517, 0.035, 13.168], [3.998, 6.892, 16.206], [2.116, 9.691, 15.158], [9.074, 7.061, 16.001], [8.367, 5.394, 11.069], [10.6, 6.575, 18.041], [2.573, 1.021, 16.637], [3.859, 2.863, 15.904]]}, "run_times": ["melt and quench of 2 cells with the learned potential PET-MAD, 64 runs (166 atoms): 3,061 to 6,061 s each on 4 vCPUs (AMD EPYC, Intel Xeon).", "r²SCAN relaxation, 127 runs (166 atoms): 162 to 914 s each on 16 vCPUs (AMD EPYC, Intel Xeon).", "HSE06 single point, 4 runs (166 atoms): 492 to 948 s each on 16 vCPUs (AMD EPYC, Intel Xeon)."]}